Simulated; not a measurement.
{"formula": "SrSeF6", "space_group": "R-3m", "property": "electronic permittivity and Born charges", "method": {"name": "HSE06 perturbation theory, with the ions held, on the structure from r²SCAN", "program": "dft", "known_error": "In our tests of HSE06 on 19 crystals without moments, the electronic permittivity was typically 2% from the measured one, and at worst 35% too low."}, "notes": ["The indices and the reflectance, at normal incidence, hold well below the gap and above the vibrations, and the polarisability is by Clausius and Mossotti's relation. A single permittivity is a mean over directions, and the single index and the reflectance follow from the mean electronic permittivity. The principal indices are listed lowest first, and the birefringence is their spread.", "Tensors have x along a and y in the plane of a and b, and a Born tensor is that of the atom at its site's listed position, with a row for each direction of the field.", "The remaining notes are on the crystal's structure and ground state.", "The gap of a halide in r²SCAN is typically 25 to 35% too narrow, by our tests."], "caution": "Some of these results are doubtful; see the notes after them.", "values": {"electronic_permittivity": 2.66, "refractive_index": 1.63, "principal_refractive_indices": [1.608, 1.608, 1.676], "birefringence": 0.068, "reflectance_below_the_gap": 0.058, "electronic_polarisability_Å3_per_formula_unit": 9.17, "electronic_permittivity_tensor": [[2.59, 0, 0], [0, 2.59, 0], [0, 0, 2.81]], "born_charges_e": [{"site": "Sr", "mean": 2.75, "tensor": [[2.73, 0, 0], [0, 2.73, 0], [0, 0, 2.79]]}, {"site": "Se", "mean": 4.84, "tensor": [[4.45, 0, 0], [0, 4.45, 0], [0, 0, 5.63]]}, {"site": "F", "mean": -1.27, "tensor": [[-1.56, 0.63, -0.87], [0.63, -0.83, 0.5], [-0.84, 0.49, -1.4]]}]}, "structure": {"cell": {"a": 7.254, "c": 7.093}, "sites": [["Sr", "3a", 0, 0, 0], ["Se", "3b", 0, 0, 0.5], ["F", "18h", 0.1203, 0.8797, 0.6714]], "relaxed_in": "r²SCAN", "starting_structure": "a calculated one from the Alexandria database"}, "ground_state": {"method": "r²SCAN", "program": "dft", "energy_above_hull_meV_per_atom": 93, "magnetic_order": "none"}, "notes_on_the_results": {"notes": ["Those differ slightly, which adds to the error of any difference between the runs, and can by itself fail a check.", "The field's first k-mesh was too coarse, so HSE06's response is from a finer one.", "The structure's stability wasn't tested in HSE06. In r²SCAN a vibration at Γ is imaginary, at 147i cm⁻¹.", "The remaining notes are on the crystal's structure and ground state.", "The crystal's relaxation began in space group C2/m with 8 atoms in the primitive cell, and ended within 0.03 Å of the higher symmetry of space group R-3m."]}, "run_times": {"this_property": ["HSE06 single point (8 atoms, 24 k-points): 13 s on 16 vCPUs (Intel Xeon).", "HSE06 DFPT permittivity and Born charges with their ground state (8 atoms, 24 k-points): 2.3 min on 16 vCPUs (Intel Xeon).", "HSE06 DFPT permittivity and Born charges with their ground state (8 atoms, 96 k-points, further k-points of its own for the field's response): 55 s on 16 vCPUs (Intel Xeon).", "Together these used 55 vCPU-minutes."]}}